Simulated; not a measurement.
{"material": "amorphous As₃₈In₁₂Te₅₀", "nominal_atomic_percent": {"As": 38.0, "In": 12.0, "Te": 50.0}, "how_its_cells_were_made": "A learned potential (a NEP) cooled 6 melts of about 100 atoms (starting temperature 1200 K) at 0.7 K/ps, under 0.3 GPa, and another, PET-MAD, annealed them. VASP, in r²SCAN+rVV10 without spin, then relaxed each glass's atoms and volume at 0 K. The melts were cooled under a load, which was chosen to bring six trial glasses near their measured densities. So fast a quench leaves more disorder than a real glass has, and the composition may really crystallise or unmix.", "cell": "Number 5 of 6. One cell's values scatter about the glass's.", "atoms_in_the_cell": {"As": 38, "In": 12, "Te": 50}, "structure": {"method": "A learned potential's quench, last relaxed in r²SCAN+rVV10 by our DFT code.", "cubic_cell_side_angstrom": 14.811, "positions_angstrom": {"As": [[13.4, 12.17, 14.53], [7.07, 13.68, 10.9], [2.54, 9.0, 9.52], [2.42, 10.19, 4.84], [3.52, 5.28, 4.74], [0.66, 12.23, 8.96], [14.04, 4.78, 9.89], [14.47, 12.57, 1.91], [9.13, 13.43, 5.92], [1.77, 5.82, 6.41], [11.54, 7.19, 10.25], [11.34, 3.88, 4.34], [1.6, 11.0, 1.41], [12.52, 3.17, 6.35], [2.77, 12.21, 3.26], [9.06, 8.03, 0.85], [5.17, 3.23, 1.06], [5.24, 11.84, 3.47], [14.66, 2.66, 5.29], [14.58, 6.36, 5.06], [9.64, 6.38, 2.67], [0.23, 4.43, 3.61], [11.67, 1.79, 3.01], [9.56, 9.94, 4.08], [4.63, 9.44, 3.97], [12.85, 12.16, 5.88], [14.54, 9.91, 9.26], [6.64, 2.7, 13.9], [13.28, 4.97, 1.89], [8.92, 1.6, 8.38], [1.4, 1.51, 10.33], [12.21, 2.91, 0.89], [9.19, 14.7, 10.21], [12.21, 3.04, 9.79], [0.93, 3.34, 8.74], [13.73, 0.8, 3.93], [12.06, 2.84, 12.25], [3.02, 11.33, 8.9]], "In": [[8.78, 1.57, 3.05], [2.07, 8.39, 6.94], [5.42, 0.89, 10.23], [3.48, 7.18, 12.41], [9.69, 11.97, 13.45], [5.37, 10.33, 12.75], [6.79, 6.78, 0.23], [13.47, 0.57, 12.53], [14.79, 5.86, 14.7], [9.65, 4.57, 12.38], [8.81, 10.46, 10.0], [4.31, 0.84, 4.33]], "Te": [[2.99, 4.81, 9.41], [0.59, 12.62, 6.33], [10.97, 12.27, 10.69], [4.8, 13.21, 5.72], [6.44, 5.04, 2.41], [4.59, 1.44, 12.93], [1.07, 8.96, 2.94], [4.44, 8.4, 14.77], [6.14, 1.01, 2.13], [5.52, 5.98, 6.27], [7.71, 13.89, 14.22], [12.67, 11.34, 3.36], [6.76, 5.07, 12.69], [2.98, 4.4, 12.2], [13.94, 0.32, 9.74], [8.96, 7.51, 4.89], [3.1, 0.31, 8.7], [8.92, 3.33, 5.21], [10.95, 7.03, 12.81], [5.25, 8.77, 6.45], [9.67, 3.37, 0.63], [4.04, 3.01, 6.05], [12.69, 10.03, 11.17], [7.22, 0.27, 6.84], [5.0, 8.26, 10.24], [8.08, 9.64, 12.6], [5.47, 12.42, 14.77], [6.71, 11.95, 8.95], [12.15, 7.24, 2.49], [9.82, 8.35, 8.59], [13.94, 9.06, 6.92], [2.5, 4.97, 0.73], [9.48, 1.47, 12.3], [7.89, 10.05, 2.03], [3.65, 12.24, 11.32], [14.61, 4.07, 12.48], [8.17, 10.95, 6.12], [2.2, 0.02, 2.64], [11.53, 10.32, 14.78], [1.1, 12.1, 12.59], [1.04, 8.55, 12.02], [10.22, 4.87, 9.5], [12.13, 14.7, 5.8], [1.16, 14.73, 13.68], [11.75, 14.22, 14.47], [8.78, 13.53, 3.35], [12.87, 5.67, 6.98], [14.63, 8.58, 14.59], [6.95, 3.04, 9.25], [1.27, 2.46, 0.99]]}}, "density": {"method": "The volume that VASP's r²SCAN+rVV10 gave after the learned potential's quench.", "known_error": "It was about 4% under the measured density in 32 chalcogenide glasses and films.", "g_per_cm3": 5.42}, "thermal_conductivity": {"method": "Calculated by the harmonic theory of Allen and Feldman, in r²SCAN+rVV10 without spin, by our plane-wave PAW DFT code. That relaxed the cell's atoms again at its volume, to 0.003 eV/Å, and found its force constants by perturbation theory, at 300 eV and Γ. They were interpolated to 4×4×4 wavevectors. The long-ranged forces of the Born charges are left out in this cell, where the filled and empty levels at that k-point, which may be a defect's, lie within 0.5 eV, and the levels there are smeared by 0.05 eV. A mode's diffusivity sums its couplings to the others by the heat flux, and we gave that sum's delta function a Gaussian's standard deviation of 0.31 meV, which is four spacings of the lower half of the modes. The modes have Bose–Einstein statistics, and the structure is frozen at every temperature. Anharmonicity, the long free paths of sound waves, any electrons' heat and a film's interfaces are left out.", "known_error": "It usually reads low, and it failed its check on changes. For about 35 chalcogenide glasses and films at room temperature, it gave a median of about 0.75 of the measured value, and 0.6 to 1.15 for eight in ten. Most bulk selenides read about 0.7, as did Ge₂Sb₂Te₅, the best-measured film, while one laboratory's films and two Te-rich glasses mostly read high. It followed the changes among bulk Ge–Ga–Se glasses, but among like tellurides it did worse than assuming none. Other temperatures are unchecked, and many such glasses soften or crystallise below 600 K.", "at_300_k_w_per_m_k": 0.131, "along_x_y_and_z_at_300_k_w_per_m_k": [0.131, 0.145, 0.118], "by_temperature_w_per_m_k": {"100 K": 0.123, "150 K": 0.128, "200 K": 0.13, "250 K": 0.131, "300 K": 0.131, "400 K": 0.132, "500 K": 0.132, "600 K": 0.132}}, "run_times": ["r²SCAN+rVV10 relaxation, perturbation theory and Allen–Feldman sums in our DFT code (100 atoms): 2,531 s on 16 vCPUs (AMD EPYC)."]}